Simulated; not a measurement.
{"film": "amorphous Ga–Zn oxide (Ga:Zn = 5:1)", "defect": "one added O", "series": "Added O atoms in amorphous Ga–Zn oxide (Ga:Zn = 5:1), from site to site", "method": "Plane-wave PAW DFT in our DFT code, at the one k-point (¼, ¼, ¼) and at the film's own fixed lattice. r²SCAN found the structures, with the middle of a smooth cutoff at 330 eV in the searches and then at 540 eV. HSE06, DD-PBE0 and HISS are single points at those structures, at 510 eV. DD-PBE0 has 1/ε∞ = 0.309 of exact exchange, by the film's calculated ε∞, and HISS is a double range-separated hybrid. An even number of electrons was relaxed without spin, and then tested for a lower magnetic state in r²SCAN, but in the hybrids only at a peroxide's saddles with a narrow gap. \"HSE06, relaxed\" is no single point, but has each structure converged again in HSE06. At each charge DFT relaxed starting structures about the site. Where a first round of those gave a form of the wanted sort, with an even number of electrons, a learned potential proposed more. The lowest form of that sort was taken, which needn't be the lowest in the cell. Where hops were searched, it then settled, step by step, into any lower minimum that it reaches with its charge kept, either over less than 0.2 eV or, if that minimum is no hop away, by a way no higher than its lowest hop. The film wasn't annealed about it. At −2 the added O is an oxide ion like the rest, and is taken to be the one that is left over when all O are matched to the perfect film's sites by the least movement. At 0 two O are bonded, as a peroxide. The first starts lay within about 3.5 Å of the chosen O, and were followed wherever they relaxed to. The charge −1, which has one hole within 4.2 Å of the added O, was searched from their forms. A single hole counts as trapped if two atoms have at least 0.45 of its spin in r²SCAN, by Hirshfeld's moments. r²SCAN tends to spread a hole, and to distort the film too little about it. It may find none where a hybrid would, and the hybrids' single points may bind one too weakly. That, or a missed form, would make the correlation energy U too low. So a hole was also relaxed in HSE06 directly, with the metals pushed back from one O near the defect, and the spin set there. It began from r²SCAN's lowest minimum, or from the form with no hole, and r²SCAN's starts may include its result. In \"HSE06, relaxed\", levels and comparisons between sites take the lower of the two forms, unless that hole went over 4.2 Å away. Where it's over 0.1 eV the lower, those comparisons leave out the other methods' values that involve this charge, as a film's means always do. They leave out those values in every method where HSE06's hole didn't stay at the defect, and r²SCAN's lies over 0.2 eV above one that spread or went elsewhere. A formation energy has the Fermi level at the same method's conduction edge, counts O from ½O₂ at rest, and has Kumagai and Oba's correction for a charge's images. A level (q/q′) is the Fermi level at which those charges' lowest forms tie. Unless they say otherwise, levels are counted from the same method's conduction edge in the perfect cell, with its atoms at rest, so a positive one is in the band. The valence edge is that cell's highest filled level, and a level under it means that the holes would rather be in the band. Two charges' forms may lie at different places, and what is calculated from both then includes the energy of that move. The edges are from a 2×2×2 mesh through Γ. Electrons that spread over more than a quarter of the atoms are the band's, and give no value. Atoms' charges and spins, lengths and harmonic wavenumbers are r²SCAN's, the last with all but the defect's own atoms held. A free energy adds the ideal gases, those atoms' modes and an O₂'s spin states, less the chosen O's three modes for each O of the film that those atoms include or replace, and no other change in the film's vibrations or edges. To see whether the glass itself had relaxed, each of r²SCAN's forms was undone and relaxed, which can miss a gain. A form one hop away wasn't, and may include one. It's the end of a hop that was recorded, and others may end lower. In, Ga and Zn count as bonded to O, F or N within 2.65, 2.35 and 2.5 Å, and to Cl within 0.35 more. Two anions are bonded within 2.1 Å, or 2.3 with Cl. A metal's count of O leaves out an added O₂. Its bond to O is broken or made if it passes that length by 0.15 Å on both sides. Coordinates are in Å from the middle of the defect's anions, or from the O that has most of a lone hole, as are a form's distances to the chosen site and to other forms. The film's change leaves out any atom that is added or taken out, with its bonds.", "film's_making": "The film is modelled by 8 cubic, periodic and stoichiometric cells of 174 atoms, with no surface and no hydrogen of their own. A learned potential cooled each from a melt, at 10 K/ps from 1,900 to 700 K, at no pressure. r²SCAN relaxed the cells to zero pressure, though a cube keeps a shear stress of about 1 GPa, and aged them: it put a vacancy (neutral, and +2) or a proton at each O, or a hydride beside each metal atom, relaxed, undid that and relaxed again, and kept any form that was over 0.04 eV lower with no O–O or metal–metal bond. A wider search can still find lower ones. A sputtered or ALD film isn't made so, and its structure may differ.", "known_errors": "At 30 sites of ten such defects in three compositions, r²SCAN's search was repeated with up to twice the starts and other random shakes. Of their 55 forms, 51 kept their energy within 0.05 eV. The other four differed by 0.3 to 0.5 eV (20 to 35% of r²SCAN's mean gap), two each way, so a search can miss a lower form. In cells four times as large, relaxed again in r²SCAN at the lower cutoff and with no new search, 55 formation energies moved by 0.13 eV, and 39 levels by 0.12 (root mean squares; both about 9% of that gap). Those of charged added O, of two holes and of two trapped electrons moved by up to 0.5. At the same structures, 16 r²SCAN levels differed in VASP by 0.04 eV, and 47 formation energies by 0.08 (root mean squares; 3 and 6% of that gap). From each method's conduction edge, 27 two-electron levels of added O, and of N, F or Cl in an O's place, lay on average 0.60 eV higher in r²SCAN than in the RPA with G₀W₀'s edge, and 0.42 higher in HSE06 (20 and 14% of G₀W₀'s gap). DD-PBE0's and HISS's differed from the RPA's by 2 and 4% of it (root mean squares).", "lab_check": "No energy or level of this defect in an amorphous film was compared with a measurement, so those and their trends with composition are unchecked. We found no sound measured energy of a peroxide of In, Ga or Zn. In crystals, the enthalpies of making Li₂O₂, SrO₂ and BaO₂ from their metals' oxides and O₂ were compared with measured ones, at 298 K and with r²SCAN's harmonic modes. HSE06's were too high by 0.29 eV for each added O (a root mean square; 49% of their size), which misses our bar of 0.2 eV, DD-PBE0's by 49%, HISS's by 41% and r²SCAN's by 27%. HSE06's changes between metals were off by 17% of the measured changes, within our bar of 50%. HSE06's gap of amorphous InGaZnO₄ is 21% under measured ones, and DD-PBE0's and HISS's are 8 to 9% over.", "cell": {"atoms": "Ga60 Zn12 O102", "side_Å": 12.78, "film's_density_g/cm³": 5.2}, "site": "cell 4, site 169, an O that was chosen at random, apart from its cell's others", "cell's_gap_eV": {"r²SCAN": 2.16, "HSE06": 3.33, "DD-PBE0": 4.65, "HISS": 4.38, "HSE06, relaxed": 3.34}, "calculated_static_permittivity_in_the_correction": 11.0, "charges": [{"charge": "0", "starting_structures": "45", "it_is": "a peroxide ion", "bonds": ["O–O at 1.506 Å"], "its_anions": [{"atom": "O", "its_metals_(and_how_many_O_each_has)": "Ga at 1.94 Å (5 O), Ga at 2.03 Å (5 O)", "Bader_charge_e": -0.7}, {"atom": "O", "its_metals_(and_how_many_O_each_has)": "Ga at 1.91 Å (4 O), Ga at 2.08 Å (5 O)", "Bader_charge_e": -0.75}], "from_the_chosen_site_Å": 0.23, "film's_change": {"furthest_move": "O by 0.76 Å", "move_over_0.5_Å": "1 O", "bonds_broken": "1 Ga–O"}, "atoms_within_3.5_Å_xyz": "O 0.05 -0.65 -0.38; O -0.05 0.65 0.38; Ga 1.23 0.75 -1.26; Ga -1.89 0.97 0.72; Ga -0.92 -1.94 0.70; O 2.64 0.50 -0.16; O -2.49 -0.79 0.69; Ga 2.12 1.01 1.54; O -0.63 -1.32 2.53; O 0.99 2.59 -1.36; O 0.79 0.61 -3.01; O 0.89 1.48 2.79; O -2.81 1.75 -0.60; O -1.77 1.64 2.43; O -1.47 -2.98 -0.91; Ga -0.35 0.33 3.42", "its_own_atoms'_wavenumbers_cm⁻¹": [874, 527, 503, 275, 205, 183], "formation_energy_eV": {"r²SCAN": 1.04, "HSE06": 1.22, "DD-PBE0": 1.19, "HISS": 1.15, "HSE06, relaxed": 1.21}, "to_add_for_a_free_energy_eV": {"against": "0.2 bar of O₂"}}, {"charge": "−1", "starting_structures": "17, of which 7 trapped their charge on other atoms and 7 spread the hole over many atoms", "its_anions": [{"atom": "O", "its_metals_(and_how_many_O_each_has)": "Ga at 1.96 Å (5 O), Ga at 1.97 Å (5 O), Ga at 2.15 Å (5 O)", "Bader_charge_e": -0.94, "spin": 0.62}], "atoms_with_at_least_0.1_of_the_hole's_spin": [{"atom": "O", "its_metals_(and_how_many_O_each_has)": "Ga at 1.96 Å (5 O), Ga at 1.97 Å (5 O), Ga at 2.15 Å (5 O)", "Bader_charge_e": -0.94, "spin": 0.62, "is_the_defect's_own_atom": true}, {"atom": "O", "its_metals_(and_how_many_O_each_has)": "Ga at 1.82 Å (4 O), Ga at 1.91 Å (5 O), Ga at 2.01 Å (5 O)", "Bader_charge_e": -1.2, "spin": 0.2, "from_the_first_Å": 2.39, "is_the_defect's_own_atom": false}], "from_the_chosen_site_Å": 4.15, "film's_change": {"furthest_move": "O by 1.00 Å", "move_over_0.5_Å": "1 O", "bonds_made": "1 Ga–O"}, "atoms_within_3.5_Å_xyz": "O 0.00 0.00 0.00; Ga -0.54 -1.49 1.16; Ga -1.02 1.22 -1.17; Ga 1.79 0.45 1.12; O -0.46 -2.27 -0.59; O 0.57 -0.42 2.34; O 0.63 1.53 -2.16; O -2.18 -0.08 -1.68; O 1.52 2.21 0.62; O -1.18 2.49 0.18; O 2.92 -0.48 -0.01; O -1.99 -1.07 2.15; Ga -1.96 -1.91 -1.56; Ga 1.66 2.74 -1.13; Zn -1.13 0.47 3.20; Ga 2.68 -1.41 -1.61", "formation_energy_eV": {"r²SCAN": -0.27, "HSE06": -0.11, "DD-PBE0": -0.65, "HISS": -0.51, "HSE06, relaxed": -0.15}, "of_which_the_images'_correction_in_r²SCAN_eV": 0.11, "the_hole_as_it_relaxed_in_HSE06_directly,_with_that_method's_lengths_and_spins": {"its_anions": [{"atom": "O", "its_metals_(and_how_many_O_each_has)": "Ga at 1.85 Å (5 O), Ga at 1.88 Å (5 O), Ga at 1.95 Å (5 O)"}], "atoms_with_at_least_0.1_of_the_hole's_spin": [{"atom": "O", "its_metals_(and_how_many_O_each_has)": "Ga at 1.87 Å (4 O), Ga at 2.00 Å (6 O)", "spin": 0.87, "is_the_defect's_own_atom": false}], "from_the_chosen_site_Å": 6.44, "from_the_other_charges'_forms_Å": {"0": 6.3, "−2": 0.1}, "film's_change": {"furthest_move": "O by 1.30 Å", "move_over_0.5_Å": "4 O and 3 Ga", "bonds_broken": "4 Ga–O and 1 Zn–O", "bonds_made": "4 Ga–O and 1 Zn–O"}, "formation_energy_eV": {"HSE06, relaxed": -0.17}}}, {"charge": "−2", "starting_structures": "39", "it_is": "an oxide ion", "its_anions": [{"atom": "O", "its_metals_(and_how_many_O_each_has)": "Ga at 1.84 Å (5 O), Ga at 1.87 Å (5 O), Ga at 1.93 Å (5 O)", "Bader_charge_e": -1.32}], "from_the_chosen_site_Å": 6.44, "film's_change": {"furthest_move": "O by 1.30 Å", "move_over_0.5_Å": "4 O and 3 Ga", "bonds_broken": "4 Ga–O and 1 Zn–O", "bonds_made": "3 Ga–O and 1 Zn–O"}, "atoms_within_3.5_Å_xyz": "O 0.00 0.00 0.00; Ga -1.18 1.30 0.58; Ga -0.63 -0.58 -1.66; Ga 1.08 -1.52 0.53; O 1.00 -1.65 -1.45; O -2.28 0.29 -1.06; O -0.26 1.55 2.25; O 1.86 -0.63 1.99; O -0.21 -2.68 1.25; O 0.04 2.30 -1.95; Ga 1.80 2.10 -1.51; O 2.26 2.19 0.19; O -2.71 0.70 1.56; O -1.63 -2.23 -1.82; O -0.32 -0.03 -3.36; Ga 1.41 1.00 3.00; O -1.77 3.01 0.14", "its_own_atoms'_wavenumbers_cm⁻¹": [698, 586, 248], "highest_filled_Kohn–Sham_level,_where_it's_over_the_valence_edge_and_lies_at_the_defect,_from_the_conduction_edge_eV": {"HSE06": -2.93, "DD-PBE0": -4.25, "HSE06, relaxed": -2.95}, "formation_energy_eV": {"r²SCAN": -2.24, "HSE06": -2.51, "DD-PBE0": -3.63, "HISS": -3.41, "HSE06, relaxed": -2.55}, "of_which_the_images'_correction_in_r²SCAN_eV": 0.46, "to_add_for_a_free_energy_eV": {"against": "0.2 bar of O₂"}}], "between_the_charges'_forms_in_r²SCAN_Å": {"0 and −1": 3.9, "0 and −2": 6.3, "−1 and −2": 6.0}, "levels_from_the_conduction_edge_eV": {"(0/−2)": {"r²SCAN": -1.64, "HSE06": -1.87, "DD-PBE0": -2.41, "HISS": -2.28, "HSE06, relaxed": -1.88}, "(0/−1)": {"r²SCAN": -1.31, "HSE06": -1.33, "DD-PBE0": -1.85, "HISS": -1.66, "HSE06, relaxed": -1.38}, "(−1/−2)": {"r²SCAN": -1.97, "HSE06": -2.41, "DD-PBE0": -2.98, "HISS": -2.91, "HSE06, relaxed": -2.38}}, "those_levels_over_the_valence_edge_eV": {"(0/−2)": {"r²SCAN": 0.53, "HSE06": 1.46, "DD-PBE0": 2.24, "HISS": 2.1, "HSE06, relaxed": 1.46}, "(0/−1)": {"r²SCAN": 0.85, "HSE06": 2.0, "DD-PBE0": 2.8, "HISS": 2.73, "HSE06, relaxed": 1.96}, "(−1/−2)": {"r²SCAN": 0.2, "HSE06": 0.92, "DD-PBE0": 1.67, "HISS": 1.47, "HSE06, relaxed": 0.96}}, "correlation_energy_U,_the_second_electron's_level_less_the_first's_eV": {"r²SCAN": -0.66, "HSE06": -1.08, "DD-PBE0": -1.13, "HISS": -1.25, "HSE06, relaxed": -1.0}, "stablest_of_these_charges_at_the_conduction_edge,_before_any_hop": {"r²SCAN": "−2", "HSE06": "−2", "DD-PBE0": "−2", "HISS": "−2", "HSE06, relaxed": "−2"}, "those_methods_agree_on_it": true, "notes": ["At charge −2, this is the form into which it settled while its hops were searched, 0.09 eV under the first search's lowest in r²SCAN.", "At charge −1, r²SCAN's search also reached a form that is 0.35 eV lower, but isn't counted, as it traps its charge on other atoms."], "note_on_the_runs": "A run of rough relaxations has up to four, with the time of all and the steps of the longest.", "run_times": ["rough r²SCAN relaxations of a search, in our DFT code, 47 runs (174 to 175 atoms): 111 to 2,017 s each on 4 vCPUs (AMD EPYC, AMD EPYC 9755, Intel Xeon).", "relaxations with a learned potential, and not DFT, 2 runs (175 atoms): 8 s each on one shared H100.", "r²SCAN relaxation and single point, in our DFT code, 7 runs (174 to 175 atoms): 206 to 535 s each on 8 vCPUs (AMD EPYC, AMD EPYC 9755, Intel Xeon).", "single points in HSE06, DD-PBE0, HISS, with the search for lower states, in our DFT code, 5 runs (175 atoms): 37 to 118 s each on one H100.", "HSE06 relaxation and single point, in our DFT code, 7 runs (175 atoms): 21 to 81 s each on one H100.", "r²SCAN force constants by finite differences, in our DFT code, 4 runs (174 to 175 atoms): 236 to 1,072 s each on 8 vCPUs (AMD EPYC, Intel Xeon).", "the molecule O₂ in each method, in our DFT code (2 atoms): 44 s on one H200.", "rough r²SCAN relaxations of a search, in our DFT code (174 atoms): 8 s on one H200.", "r²SCAN relaxation and single point, in our DFT code (174 atoms): 11 s on one H200.", "single points in HSE06, DD-PBE0, HISS, with the search for lower states, in our DFT code (174 atoms): 35 s on one H200.", "HSE06 relaxation and single point, in our DFT code (174 atoms): 18 s on one H200.", "single points in r²SCAN, HSE06, DD-PBE0, HISS, with the search for lower states, in our DFT code (174 atoms): 113 s on one H200.", "single points in HSE06, with the search for lower states, in our DFT code (174 atoms): 34 s on one H200."]}